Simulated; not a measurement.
{"formula": "Tl2PbCeS4", "space_group": "P2/m", "property": "refractive index and optical absorption", "method": {"name": "r²SCAN+rVV10 by independent particles, moved to HSE06's gap, without excitons, local fields, phonons or spin–orbit coupling", "program": "dft", "known_error": "In our tests on 54 crystals with direct gaps over 1.2 eV, it missed the refractive index measured below the gap by 3% on average, while Abbe numbers were about a quarter too high, and absorption near the edge was often only half the measured."}, "notes": ["The onsets share the error of HSE06's gap. In our three tests on gaps that end in an empty f level, HSE06 without spin–orbit coupling lay 0 to 1.1 eV above the measured optical gap.", "The remaining notes are on the crystal's structure and ground state.", "r²SCAN leaves the 4f electron of trivalent Ce at the Fermi level, which can make an insulator a metal. A partly filled 4f shell has several states in r²SCAN, and a calculation can end in one that is up to 0.1 eV per atom above the lowest.", "The ground state's two gaps alone don't show whether spin–orbit coupling has inverted the bands.", "Without spin–orbit coupling, the gap in r²SCAN+rVV10 of a compound of Pb, Bi or Po can be far wider than the real one, as it is in PbTe and Bi₂Te₃.", "With spin–orbit coupling a gap in r²SCAN+rVV10 is usually too narrow, unless the bands are inverted, so it needn't be nearer the real one than the gap without."], "caution": "Some of these results are doubtful; see the notes after them.", "structure": {"cell": {"a": 7.221, "b": 4.153, "c": 7.664, "beta": 107.93}, "sites": [["Tl", "1a", 0, 0, 0], ["Tl", "1e", 0.5, 0.5, 0], ["Pb", "1f", 0, 0.5, 0.5], ["Ce", "1g", 0.5, 0, 0.5], ["S", "2m", 0.2622, 0, 0.7103], ["S", "2n", 0.2823, 0.5, 0.2946]], "relaxed_in": "r²SCAN+rVV10", "starting_structure": "a calculated one from the Alexandria database"}, "values": {"refractive_index_at_long_wavelengths": 2.96, "electronic_permittivity": 8.74, "refractive_index_at_589_nm": 3.18, "refractive_index_at_589_nm_by_polarisation": {"at 31° from c": 3.12, "along b": 3.18, "at 13° from a": 3.25}, "birefringence_at_long_wavelengths": 0.089, "birefringence_at_589_nm": 0.126, "abbe_number": null, "onset_of_direct_absorption_at_1_per_μm_eV": 1.3, "onset_above_band_gap_eV": 0.43, "onset_of_direct_absorption_at_10_per_μm_eV": 2.59, "direct_absorption_at_589_nm_per_μm": 9.8, "efficiency_of_an_ideal_solar_cell_0.5_μm_thick_by_direct_absorption_percent": 19.8}, "ground_state": {"method": "r²SCAN+rVV10", "program": "dft", "energy_above_hull_meV_per_atom": 20, "magnetic_order": "none"}, "notes_on_the_results": {"notes": ["Every transition is moved up by 0.73 eV, which makes the least direct gap 1.04 eV, as in HSE06. The band gap in HSE06 is 0.86 eV, and without phonons nothing is absorbed between the two.", "The transition across r²SCAN+rVV10's least direct gap, at Γ, is forbidden or nearly so: its Kane energy 2|p|²/m is under 0.01 eV. The first transition at that point whose mean Kane energy is 1 eV or more lies 1.59 eV higher.", "Some polarisation reaches 1 per μm at 1.19 eV, and at 1.35 eV all of them do, a spread of 0.16 eV. The first polarisation lies along b and the last at 50° from c, 90° apart.", "Up to 8 eV, the mean ε₂, smoothed by 0.1 eV, has peaks of 2.5 at 2.1 eV and 16 at 4.9 eV.", "Light of 589 nm lies above the direct gap, so the index there is the real part of a complex one, which we haven't tested and which can change fast with the wavelength. The mean index rises by 0.2247 from 656 to 486 nm, for an Abbe number of 9.7, which doesn't count, since the crystal absorbs at or near those wavelengths.", "Sunlight (AM1.5G) offers 52.1 mA/cm² above the band gap of 0.86 eV, of which a film 500 nm thick on a mirror, with no reflection at its front, absorbs 37.8 by direct transitions. With only the radiative loss of a perfect absorber with that gap, a film's efficiency would be 19.8%. That is as uncertain as the absorption near the edge.", "The shift exceeds the gap that it corrects, so the strength of the absorption near the edge is uncertain. If p, d or f levels of Tl and Pb form a band edge, spin–orbit coupling mixes them, which can brighten a weak or forbidden transition, though not one that parity forbids, and can shrink the spread between polarisations. r²SCAN+rVV10 misplaces the f levels of Ce, so the transitions from or to them are unreliable.", "Spin–orbit coupling, which is left out, narrows the least direct gap by 0.13 eV, and may move the onsets by as much.", "Spin–orbit coupling may invert these bands, which would make this spectrum's edge false.", "The remaining notes are on the crystal's structure and ground state.", "Its Ce comes out tetravalent, with no moment, which is doubtful in a compound without N, O, F or Cl: in our tests Ce was trivalent in all 30 such compounds that had a gap and a measured structure, though most of their formulas ask for that. So the real crystal, if it exists, may have moments on Ce, and then a narrower gap or none, whatever the method's usual error."]}, "run_times": {"this_property": ["HSE06 single point with band energies (8 atoms, 72 k-points, bands at 6 k-points): 2.6 min on 16 vCPUs (Intel Xeon).", "HSE06 single point (8 atoms, 72 k-points): 42 s on 16 vCPUs (AMD EPYC).", "r²SCAN+rVV10 single point with independent-particle optics (8 atoms, 144 k-points, 72-point k-mesh for the optics, 90 bands, k·p interpolation between the k-points): 52 s on 4 vCPUs (Intel Xeon).", "r²SCAN+rVV10 single point with independent-particle optics (8 atoms, 144 k-points, 1 k-point for the optics, 23 empty bands): 48 s on 4 vCPUs (Intel Xeon).", "Together these used 60 vCPU-minutes."]}}